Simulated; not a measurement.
{"formula": "GaTaO4", "space_group": "Pna2_1", "property": "Bader charges", "method": {"name": "r²SCAN, with Bader's analysis of the density", "program": "our DFT code", "known_error": "In our tests on over 100 crystals, our DFT code's and VASP's mean charges of an element differed by 0.01 e in the median, and by about 0.3 e at most, in perchlorates, where our DFT code's match a calculation with all the electrons."}, "notes": ["A Bader charge is not an oxidation state: in a salt it's usually smaller, and in an alloy it also counts how the atoms share the space.", "Our own script averages the atoms' charges, and gives any maximum of the density on a bond between two like atoms of a non-metal or metalloid to those atoms.", "The values leave out spin–orbit coupling.", "The remaining notes are on the crystal's structure and ground state.", "In a wide-gap oxide of Ti, V, Nb, Ta, Mo or W, the gap in r²SCAN is typically 0 to 15% below the measured edge of absorption, by our tests."], "caution": "The crystal's structure or ground state is in some doubt; see the notes after the results.", "structure": {"cell": {"a": 5.57, "b": 9.259, "c": 4.956}, "sites": [["Ga", "4a", 0.0677, 0.1208, 0], ["Ta", "4a", 0.0834, 0.6273, 0.0176], ["O", "4a", 0.1222, 0.2372, 0.3297], ["O", "4a", 0.1371, 0.5089, 0.675], ["O", "4a", 0.1389, 0.0131, 0.6716], ["O", "4a", 0.1463, 0.7412, 0.3314]], "relaxed_in": "r²SCAN", "starting_structure": "a calculated one from the Materials Project"}, "values": {"mean_charges_e": {"Ga": 2.05, "Ta": 3.05, "O": -1.28}, "mean_basin_volumes_Å3": {"Ga": 7.1, "Ta": 9.0, "O": 12.0}}, "ground_state": {"method": "r²SCAN", "program": "our DFT code", "energy_above_hull_meV_per_atom": 32, "magnetic_order": "none"}, "notes_on_the_results": {"notes": ["The remaining notes are on the crystal's structure and ground state.", "The crystal lies 32 meV per atom above another structure of this formula, one built by analogy with a form of InTaO₄, in space group P2/c."]}, "run_times": {"this_property": ["Our DFT code, r²SCAN single point with Bader charges (24 atoms, 150 k-points): 59 s on 4 vCPUs (AMD EPYC)."]}}